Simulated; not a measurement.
{"formula": "Pr4O4(PO4)Cl", "space_group": "Pmn2_1", "property": "band gap under pressure", "method": {"name": "r²SCAN, from cells of slightly less and more volume with the shape and atoms relaxed, at 0 K", "program": "our DFT code", "known_error": "In our tests of r²SCAN on nine mostly stiff crystals without moments, the gap's dE/d ln V was on average 1.0 eV from the measured one and its dE/dP 7 meV per GPa, though a soft crystal's error per GPa can be many times that; none of those tests used our PAW files with 4f in the core."}, "notes": ["The remaining notes are on the crystal's structure and ground state.", "Pr is calculated as trivalent, with its 4f electrons held in the core, so their moment and levels are left out. Its PAW file is pslibrary's, regenerated with an added f projector that was set by agreement with VASP.", "Pr's filled 4f level can really lie above the anions' bands, and narrow the gap greatly.", "The gap in r²SCAN is usually too narrow, unless a real 4f level lies inside it."], "caution": "Some of these results are doubtful; see the notes after them.", "structure": {"cell": {"a": 13.161, "b": 5.824, "c": 5.885}, "sites": [["Pr", "4b", 0.1599, 0.0116, 0], ["Pr", "4b", 0.1668, 0.4927, 0.4717], ["P", "2a", 0, 0.5271, 0.9393], ["O", "2a", 0, 0.4392, 0.69], ["O", "2a", 0, 0.7919, 0.9326], ["O", "4b", 0.0944, 0.4359, 0.064], ["O", "4b", 0.2335, 0.7548, 0.7406], ["O", "4b", 0.2531, 0.7589, 0.2329], ["Cl", "2a", 0, -0.0221, 0.4057]], "relaxed_in": "r²SCAN", "starting_structure": "a calculated one from the Materials Project"}, "values": {"gap_slope_with_pressure_meV_per_GPa": null, "gap_slope_with_log_volume_eV": null, "least_direct_gap_slope_with_log_volume_eV": null, "hydrostatic_bulk_modulus_GPa": null}, "ground_state": {"method": "r²SCAN", "program": "our DFT code", "energy_above_hull_meV_per_atom": 2, "band_gap_eV": 5.13, "magnetic_order_without_4f_moments": "none"}, "notes_on_the_results": {"notes": ["Under pressure the structure rearranges, with atoms moving by up to 0.19 Å, so the numbers that follow may be far off, and don't count as results. With 2% less and more volume (steps of 0.02 in ln V), and the shape and atoms relaxed, the pressure changes by +2.00 and −1.72 GPa, which is a bulk modulus of 93.0 GPa. Each 1% of volume changes a by 0.24%, b by 0.53% and c by 0.22%. The r²SCAN gap changes by +17 meV when squeezed and by −72 meV when stretched. Those make no single slope. The squeezed side alone gives a dE/d ln V of −0.85 eV and the stretched side −3.58, and neither counts as a result. The least direct gap changes by +10 meV when squeezed and by −65 meV when stretched. Those make no single slope. The squeezed side alone gives a dE/d ln V of −0.50 eV and the stretched side −3.27, and neither counts as a result.", "Its elastic constants didn't settle whether the structure is mechanically stable, and these results are for it with its symmetry kept.", "The remaining notes are on the crystal's structure and ground state.", "The crystal's relaxation moved far from the starting structure."]}, "run_times": {"this_property": ["Our DFT code, r²SCAN relaxation in a fixed cell, 8 runs (28 atoms, 100 k-points): from 30 s (4 steps) to 1.8 min (7 steps) on 16 vCPUs, summing to 7.8 min.", "Our DFT code, r²SCAN single point with band energies, 3 runs (28 atoms): from 9 s (24 k-points, bands at 26 k-points) to 30 s (24 k-points, bands at 27 k-points) on 16 vCPUs, summing to 53 s.", "Together these used 2.3 vCPU-hours."]}}